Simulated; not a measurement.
{"formula": "Pd8Zn2In", "space_group": "C2/m", "property": "optical response and colour of a metal", "method": {"name": "r²SCAN", "program": "dft", "known_error": "In our tests on 21 metals, its reflectance near 633 nm missed the measured one by 4 percentage points in the median, but by 19 to 28 in copper, TiN and AuAl₂, and in an earlier test by 38 in VN."}, "notes": ["The spectrum is that of independent particles, without local fields or spin–orbit coupling. The free electrons' damping isn't calculated, but taken as 0.1 eV. The transitions between bands are smeared by 0.1 eV, and their lifetimes, which would smooth peaks and dips, are left out.", "A reflectance is a flat surface's at normal incidence, and the colour is that of its mirror reflection in daylight. They and ε are means over polarisations. The film is free-standing and has that mean ε, and the sunlight is AM1.5G. The sphere is far smaller than the wavelength, and a value for a range is a mean over photon energy.", "The lowest plasmon is taken as the first energy at which ε₁ rises through zero with an ε₂ under 2, or under 5 if that zero is sharp."], "values": {"unscreened_plasma_energy_of_free_electrons_eV": 4.5, "least_unscreened_plasma_energy_over_polarisations_eV": 3.58, "polarisation_of_plasmon_and_onset": "in the direction in which the crystal conducts best", "lowest_plasmon_eV": null, "interband_onset_eV": null, "reflectance_percent": {"450 nm": 55, "550 nm": 60, "633 nm": 63, "650 nm": 64}, "permittivity_at_633_nm": {"ε1": -8.5, "ε2": 19}, "interband_ε2": {"0.5 eV": 58, "0.75 eV": 47, "1 eV": 45, "1.25 eV": 33, "1.5 eV": 27, "2 eV": 18, "3 eV": 11, "5 eV": 5.6}, "plasmonic_quality_−ε1/ε2_at_633_nm": 0.44, "colour_CIELAB": {"L*": 82, "a*": 1, "b*": 5, "C*": 5}, "sunlight_absorbed_by_an_opaque_piece_percent": 36, "daylight_through_a_10_nm_film_percent": 26, "width_of_hyperbolic_range_eV": 0.0, "absorption_of_a_small_sphere_in_water_um2_per_um3": {"400 to 700 nm": 19, "700 to 1350 nm": 4.4}, "mean_interband_ε2_from_800_to_2500_nm": 41}, "structure": {"cell": {"a": 13.852, "b": 4.031, "c": 6.181, "beta": 106.83}, "sites": [["Pd", "4i", 0.1009, 0, 0.4673], ["Pd", "4i", 0.1814, 0, 0.9223], ["Pd", "4i", 0.3523, 0, 0.7932], ["Pd", "4i", 0.4559, 0, 0.273], ["Zn", "4i", 0.2772, 0, 0.3505], ["In", "2a", 0, 0, 0]], "relaxed_in": "r²SCAN", "starting_structure": "a calculated one from the Alexandria database"}, "ground_state": {"method": "r²SCAN", "program": "dft", "energy_above_hull_meV_per_atom": 25, "magnetic_order": "none"}, "notes_on_the_results": {"notes": ["The free electrons' plasma energy is 4.50 eV (5.1 at 34° from c, 4.7 at 17° from a and 3.6 along b). The plasmon is given for light polarised in the direction in which the crystal conducts best. That polarisation's ε₁ first rises through zero at 6.92 eV, but with an ε₂ of 3.3 that is too damped to count as a plasmon. With such a loss a zero counts only if its width is under a fifth of its energy, and this one's width is more than that energy. That polarisation has no plasmon up to 24 eV.", "For light polarised in the direction in which the crystal conducts best, the ε₂ of the transitions between bands is already over 1 at 0.3 eV, the lowest energy that is looked at, so no onset is given.", "At 633 nm, depending on the polarisation, the reflectance runs from 61 to 65%, a contrast of 4 points.", "The absorption of a small sphere of it in water has no strong, clear peak between 0.5 and 5 eV, but rises to 79 μm² per μm³ by 5 eV. The sphere's plasmon needs ε₁ near −3.5 and a small ε₂.", "From 0.68 eV to 0.89 eV, ε₁ is negative for one polarisation and positive for another, and that is the widest of several such stretches. But to count as hyperbolic it has to be larger in size than ε₂ in both, and no such range is 0.05 eV wide. Within that stretch it comes nearest at 0.76 eV, where ε is −26 + 40i at 20° from c and 3.6 + 62i along b."]}, "run_times": {"this_property": ["r²SCAN single point with independent-particle optics (11 atoms, 392 k-points, 196-point k-mesh for the optics, 183 bands, k·p interpolation between the k-points): 55 s on 16 vCPUs (AMD EPYC)."]}}